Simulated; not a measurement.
{"formula": "Ir2ZnIn", "space_group": "Fm-3m", "property": "optical response and colour of a metal", "method": {"name": "r²SCAN", "program": "dft", "known_error": "In our tests on 21 metals, its reflectance near 633 nm missed the measured one by 4 percentage points in the median, but by 19 to 28 in copper, TiN and AuAl₂, and in an earlier test by 38 in VN."}, "notes": ["The spectrum is that of independent particles, without local fields or spin–orbit coupling. The free electrons' damping isn't calculated, but taken as 0.1 eV. The transitions between bands are smeared by 0.1 eV, and their lifetimes, which would smooth peaks and dips, are left out.", "A reflectance is a flat surface's at normal incidence, and the colour is that of its mirror reflection in daylight. They and ε are means over polarisations. The film is free-standing and has that mean ε, and the sunlight is AM1.5G. The sphere is far smaller than the wavelength, and a value for a range is a mean over photon energy.", "The lowest plasmon is taken as the first energy at which ε₁ rises through zero with an ε₂ under 2, or under 5 if that zero is sharp. The strongest peak of energy loss can lie far higher. Over 8 eV ε₁ often grazes zero, so the plasmon can be many eV wide, and another zero could have counted. Its energy hasn't been tested against measurement."], "values": {"unscreened_plasma_energy_of_free_electrons_eV": 6.47, "lowest_plasmon_eV": 18.45, "interband_onset_eV": null, "reflectance_percent": {"450 nm": 47, "550 nm": 50, "633 nm": 48, "650 nm": 48}, "permittivity_at_633_nm": {"ε1": 1.1, "ε2": 15}, "interband_ε2": {"0.5 eV": 20, "0.75 eV": 14, "1 eV": 11, "1.25 eV": 11, "1.5 eV": 14, "2 eV": 15, "3 eV": 11, "5 eV": 4.9}, "colour_CIELAB": {"L*": 75, "a*": -3, "b*": 2, "C*": 3}, "sunlight_absorbed_by_an_opaque_piece_percent": 41, "daylight_through_a_10_nm_film_percent": 28, "absorption_of_a_small_sphere_in_water_um2_per_um3": {"400 to 700 nm": 18, "700 to 1350 nm": 8.1}, "mean_interband_ε2_from_800_to_2500_nm": 13}, "structure": {"cell": {"a": 6.24}, "sites": [["Ir", "8c", 0.25, 0.25, 0.25], ["Zn", "4a", 0, 0, 0], ["In", "4b", 0.5, 0.5, 0.5]], "relaxed_in": "r²SCAN", "starting_structure": "a calculated one from the Alexandria database"}, "ground_state": {"method": "r²SCAN", "program": "dft", "energy_above_hull_meV_per_atom": 64, "magnetic_order": "none"}, "notes_on_the_results": {"notes": ["The mean ε₁ first rises through zero at 1.81 eV, but with an ε₂ of 15 that is too damped to count as a plasmon. The lowest zero that is sharp, or has little loss, is the plasmon at 18.45 eV.", "Up to 8 eV, the mean ε₂ of the transitions between bands has local peaks of 16 at 2.2 eV and 11 at 6.2 eV. It is already over 1 at 0.3 eV, the lowest energy that is looked at, so no onset is given. A clear window, in which it stays under 1 just above the plasmon, is looked for only where the plasmon lies under 5 eV.", "Between 0.5 and 5 eV, a small sphere of it in water absorbs with its most prominent peak at 4.64 eV, where its cross-section for each volume is 56 μm² per μm³ and ε is 0.66 + 5.9i. The sphere's plasmon needs ε₁ near −3.5 and a small ε₂."]}, "run_times": {"this_property": ["r²SCAN single point with independent-particle optics (4 atoms, 1,024 k-points, 60 bands, k·p interpolation between the k-points): 27 s on 4 vCPUs (AMD EPYC)."]}}